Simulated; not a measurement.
{"formula": "HfZr2Se4", "space_group": "C2/m", "property": "electric field gradients and quadrupole couplings", "method": {"name": "r²SCAN", "program": "dft", "known_error": "In our tests on 74 crystals, 83 quadrupole couplings of various elements lay typically 10% from the measured ones, and within 25% four times in five, though small ones can be far off."}, "notes": ["The gradients are for atoms at rest. Vzz is the tensor's principal value of largest size. A coupling is the size of eQVzz/h, for the isotope's tabulated quadrupole moment Q (Stone, IAEA, INDC(NDS)-0833, 2021). A site's number counts its element's sites in the structure's order.", "Spin–orbit coupling is left out, which can move the gradients at and beside Hf. In our tests it moved some heavy elements' by next to nothing, and Bi's in Bi₂Se₃ by over half."], "caution": "Some of these results are doubtful; see the notes after them.", "structure": {"cell": {"a": 14.317, "b": 3.678, "c": 6.729, "beta": 117.08}, "sites": [["Hf", "2a", 0, 0, 0], ["Zr", "4i", 0.2551, 0, 0.3051], ["Se", "4i", 0.1042, 0, 0.4405], ["Se", "4i", 0.3667, 0, 0.0309]], "relaxed_in": "r²SCAN", "starting_structure": "a calculated one from the Alexandria database"}, "values": {"sites": {"Hf": {"Vzz_1e21_V_per_m2": -19.8, "asymmetry": 0.71, "Vzz_axis": "at 51° to its shortest bond (to Se)", "isotope": "177Hf", "quadrupole_coupling_size_MHz": 1614, "highest_NQR_line_MHz": 327}, "Zr": {"Vzz_1e21_V_per_m2": -4.02, "asymmetry": 0.02, "isotope": "91Zr", "quadrupole_coupling_size_MHz": 17.1, "highest_NQR_line_MHz": 5.14}, "Se1": {"Vzz_1e21_V_per_m2": -4.64, "asymmetry": 0.43}, "Se2": {"Vzz_1e21_V_per_m2": -5.04, "asymmetry": 0.72}}}, "ground_state": {"method": "r²SCAN", "program": "dft", "energy_above_hull_meV_per_atom": 74, "magnetic_order": "none"}, "notes_on_the_results": {"notes": ["At Zr, Se1 and Se2, a coarser mesh of k-points may change the gradient by up to a quarter, or by 0.04 × 10²¹ V/m² where it is small."]}, "run_times": {"this_property": ["r²SCAN single point with electric field gradients, 2 runs (7 atoms): 21 s (1,296 k-points) and 40 s (2,916 k-points) on 16 vCPUs (AMD EPYC)."]}}